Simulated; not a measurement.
{"formula": "Pd3Te", "space_group": "Fm-3m", "property": "Bader charges", "method": {"name": "r²SCAN, with Bader's analysis of the density", "program": "our DFT code", "known_error": "In our tests on over 100 crystals, our DFT code's and VASP's mean charges of an element differed by 0.01 e in the median, and by about 0.3 e at most, in perchlorates, where our DFT code's match a calculation with all the electrons."}, "notes": ["A Bader charge is not an oxidation state: in a salt it's usually smaller, and in an alloy it also counts how the atoms share the space.", "Our own script averages the atoms' charges, and gives any maximum of the density on a bond between two like atoms of a non-metal or metalloid to those atoms.", "Electrons between the atoms, as in an electride, count as an atom's unless the density has a maximum there.", "The values leave out spin–orbit coupling."], "caution": "The crystal's structure or ground state is in some doubt; see the notes after the results.", "values": {"mean_charges_e": {"Pd": -0.1, "Te": 0.31}, "mean_basin_volumes_Å3": {"Pd": 15.9, "Te": 19.4}}, "structure": {"cell": {"a": 6.456}, "sites": [["Pd", "4a", 0, 0, 0], ["Pd", "8c", 0.25, 0.25, 0.25], ["Te", "4b", 0.5, 0.5, 0.5]], "relaxed_in": "r²SCAN", "starting_structure": "a calculated one from the Alexandria database"}, "ground_state": {"method": "r²SCAN", "program": "our DFT code", "energy_above_hull_meV_per_atom": 60, "magnetic_order": "none"}, "notes_on_the_results": {"notes": ["The remaining notes are on the crystal's structure and ground state.", "Another structure of this formula, one from Alexandria in space group I-4, lies 24 meV per atom below the crystal."]}, "run_times": {"this_property": ["Our DFT code, r²SCAN single point with Bader charges (4 atoms, 15×15×15 k-mesh): 9 s on 4 vCPUs (AMD EPYC)."]}}